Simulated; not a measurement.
{"formula": "KBa2NpS5", "space_group": "Immm", "property": "electric field gradients and quadrupole couplings", "method": {"name": "r²SCAN+rVV10", "program": "dft", "known_error": "In our tests on 74 crystals, none a known magnet or with a U, 83 quadrupole couplings lay typically 10% from the measured ones, but small ones can be far off, and in four salts with nearly degenerate d orbitals Fe's Mössbauer splittings were mostly 1.6 to 3 times too large."}, "notes": ["The gradients are for atoms at rest. Vzz is the tensor's principal value of largest size. A coupling is the size of eQVzz/h, for the isotope's tabulated quadrupole moment Q (Stone, IAEA, INDC(NDS)-0833, 2021). A site's number counts its element's sites in the structure's order.", "Spin–orbit coupling is left out, which can move the gradients at and beside Np. In our tests it moved some heavy elements' by next to nothing, and Bi's in Bi₂Se₃ by over half.", "The gradients are those of the magnetic state, whose order, uneven filling of the orbitals or slight distortion can give a site a gradient or an asymmetry that the structure's symmetry forbids. Where it makes a site's atoms differ, the largest is given. An NQR line leaves out the hyperfine field of that order, which would split it.", "The remaining notes are on the crystal's structure and ground state.", "A partly filled 5f shell has several states in r²SCAN, and a calculation can end in one that is up to 0.1 eV per atom above the lowest, with another gap and another ranking of the magnetic orders.", "The ground state's moments on neptunium are the spins alone, without the orbital moments that spin–orbit coupling brings. The real moments on neptunium, and their order, may be quite different, or they may vanish.", "r²SCAN puts the filled 5f levels of neptunium too high and the empty ones too low, so the real gap may be much wider than r²SCAN's.", "The ground state's two gaps alone don't show whether spin–orbit coupling has inverted the bands.", "With spin–orbit coupling a gap in r²SCAN+rVV10 is usually too narrow, unless the bands are inverted, so it needn't be nearer the real one than the gap without.", "r²SCAN+rVV10 can choose the wrong magnetic order, or give one to a crystal that really has none."], "values": {"sites": {"K": {"Vzz_1e21_V_per_m2": 1.22, "asymmetry": 0.31, "Vzz_axis": "along c", "isotope": "39K", "quadrupole_coupling_size_MHz": 1.77, "highest_NQR_line_MHz": 0.901}, "Ba": {"Vzz_1e21_V_per_m2": -7.2, "asymmetry": 0.21, "isotope": "137Ba", "quadrupole_coupling_size_MHz": 41.1, "highest_NQR_line_MHz": 20.7}, "Np": {"Vzz_1e21_V_per_m2": null}, "S1": {"Vzz_1e21_V_per_m2": 1.74, "asymmetry": 0.03, "isotope": "33S", "quadrupole_coupling_size_MHz": 2.92, "highest_NQR_line_MHz": 1.46}, "S2": {"Vzz_1e21_V_per_m2": -1.77, "asymmetry": 0.38, "isotope": "33S", "quadrupole_coupling_size_MHz": 2.97, "highest_NQR_line_MHz": 1.52}}}, "structure": {"cell": {"a": 5.124, "b": 7.441, "c": 14.807}, "sites": [["K", "2a", 0, 0, 0], ["Ba", "4j", 0.5, 0, 0.29], ["Np", "2c", 0.5, 0.5, 0], ["S", "2d", 0.5, 0, 0.5], ["S", "8l", 0, 0.2358, 0.3706]], "relaxed_in": "r²SCAN+rVV10", "starting_structure": "a calculated one from the Alexandria database"}, "ground_state": {"method": "r²SCAN+rVV10", "program": "dft", "energy_above_hull_meV_per_atom": 119, "magnetic_order": "antiferromagnetic"}, "notes_on_the_results": {"notes": ["In 10²¹ V/m², Vzz comes out as +9.14 (asymmetry 0.21) at Np. That isn't given as a value, since the f shell may be partly filled, and this calculation can't be relied on for which of its orbitals are filled."]}, "run_times": {"this_property": ["r²SCAN+rVV10 single point with electric field gradients (18 atoms, 64 k-points, spin-polarised): 67 s on 16 vCPUs (Intel Xeon)."]}}